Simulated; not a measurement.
{"formula": "La4SbTe3", "space_group": "Cmmm", "property": "electric field gradients and quadrupole couplings", "method": {"name": "r²SCAN+rVV10", "program": "dft", "known_error": "In our tests on 74 crystals, 83 quadrupole couplings of various elements lay typically 10% from the measured ones, and within 25% four times in five, though small ones can be far off."}, "notes": ["The gradients are for atoms at rest. Vzz is the tensor's principal value of largest size. A coupling is the size of eQVzz/h, for the isotope's tabulated quadrupole moment Q (Stone, IAEA, INDC(NDS)-0833, 2021). A site's number counts its element's sites in the structure's order.", "Spin–orbit coupling is left out, which can move the gradients at and beside Sb and Te. In our tests it moved some heavy elements' by next to nothing, and Bi's in Bi₂Se₃ by over half."], "caution": "Some of these results are doubtful; see the notes after them.", "structure": {"cell": {"a": 9.162, "b": 12.958, "c": 4.582}, "sites": [["La", "4g", 0.2555, 0, 0], ["La", "4j", 0, 0.253, 0.5], ["Sb", "2c", 0.5, 0, 0.5], ["Te", "2d", 0, 0, 0.5], ["Te", "4e", 0.25, 0.25, 0]], "relaxed_in": "r²SCAN+rVV10", "starting_structure": "a calculated one from the Alexandria database"}, "values": {"sites": {"La1": {"Vzz_1e21_V_per_m2": 2.63, "asymmetry": 0.11, "isotope": "139La", "quadrupole_coupling_size_MHz": 13.1, "highest_NQR_line_MHz": 2.81}, "La2": {"Vzz_1e21_V_per_m2": -2.63, "asymmetry": 0.01, "isotope": "139La", "quadrupole_coupling_size_MHz": 13.1, "highest_NQR_line_MHz": 2.81}, "Sb": {"Vzz_1e21_V_per_m2": -0.95, "asymmetry": 0.28, "Vzz_axis": "along c", "isotope": "121Sb", "quadrupole_coupling_size_MHz": 12.5, "highest_NQR_line_MHz": 3.7}, "Te1": {"Vzz_1e21_V_per_m2": -1.25, "asymmetry": 0.13}, "Te2": {"Vzz_1e21_V_per_m2": -1.43, "asymmetry": 0.54}}}, "ground_state": {"method": "r²SCAN+rVV10", "program": "dft", "energy_above_hull_meV_per_atom": 0, "magnetic_order": "none"}, "notes_on_the_results": {"notes": ["At Sb, a coarser mesh of k-points changes the gradient by 6%.", "By Löwdin's projections, Sb's p orbital along the axis of Vzz holds 1.29 electrons, and the two across it 1.29 each on average. These counts move charge from anions to cations, so they compare only between sites with like neighbours, and to about 0.03 electron. In our tests an imbalance of under 0.2 electron followed the gradient poorly.", "At La1, La2, Te1 and Te2, a coarser mesh of k-points may change the gradient by up to a quarter, or by 0.04 × 10²¹ V/m² where it is small."]}, "run_times": {"this_property": ["r²SCAN+rVV10 single point with electric field gradients, 2 runs (8 atoms): 10 s (704 k-points) and 19 s (1,458 k-points) on 16 vCPUs (AMD EPYC).", "r²SCAN+rVV10 single point (8 atoms, 336 k-points): 11 s on 16 vCPUs (AMD EPYC).", "Together these used 11 vCPU-minutes."]}}